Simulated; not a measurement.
{"formula": "GaTeCl", "space_group": "Pnnm", "property": "Seebeck coefficient against doping and temperature", "of": {"carriers": "electrons"}, "method": {"name": "Boltzmann equation at a constant relaxation time, on r²SCAN's bands with spin–orbit coupling and without rVV10", "program": "The DFT code and BoltzTraP2 26.3.1", "known_error": "In our only tests with gaps over 1 eV in r²SCAN, on three oxides and TiCoSb, whose gaps reach 2.2 eV, it fell short of all 14 measured coefficients, typically by a third. Our checks add no k-points between the lines that a note describes, so a value can occasionally be off by several times what they show, above all where many bands cross near an edge, as in a supercell."}, "notes": ["Each mass is that of one parabolic band with as many electrons and the same conductivity or Seebeck coefficient.", "While one sign of carrier conducts, the coefficient depends on how the relaxation time changes with energy, and not on its length. The second set of values has scattering in proportion to the density of states, which in doped crystals missed measurements by more, nearly always falling short, and sometimes had the wrong sign.", "The highest power factor is sought among the dopings of 10¹⁷ to 10²¹ per cm³ that give the coefficient the carriers' own sign, and leave the Fermi level within 0.5 eV of the gap.", "Doping only moves the Fermi level in the static crystal's bands, which is crude at 10²¹ per cm³. Phonon drag and polarons are left out, and whether the crystal can be so doped or so heated isn't calculated.", "The remaining notes are on the crystal's structure and ground state.", "The gap in r²SCAN+rVV10 is typically 20 to 30% too narrow, by our tests.", "With spin–orbit coupling a gap in r²SCAN+rVV10 is usually too narrow, so it needn't be nearer the real one than the gap without."], "caution": "Some of these results are doubtful; see the notes after them.", "values": {"net_doping_per_cm3": [1e+18, 1e+19, 1e+20, 1e+21], "seebeck_coefficient_microvolt_per_K": {"300 K": [-563, -366, -181, -54], "600 K": [-658, -460, -267, -103], "900 K": [-713, -515, -319, -140]}, "seebeck_coefficient_with_scattering_by_density_of_states_microvolt_per_K": {"300 K": [-516, -320, -136, 0], "600 K": [-598, -400, -206, -43], "900 K": [-648, -450, -254, -79]}, "seebeck_coefficient_by_axis_microvolt_per_K": {"a": {"300 K": [-538, -341, -151, -33], "600 K": [-618, -420, -226, -79], "900 K": [-676, -478, -282, -116]}, "b": {"300 K": [-547, -351, -176, -90], "600 K": [-676, -478, -289, -145], "900 K": [-751, -553, -359, -183]}, "c": {"300 K": [-570, -374, -188, -55], "600 K": [-665, -467, -273, -104], "900 K": [-718, -519, -323, -141]}}, "conductivity_over_relaxation_time_1e18_per_ohm_m_s": {"300 K": [0.046, 0.46, 4.5, 40], "600 K": [0.043, 0.43, 4.2, 35], "900 K": [0.037, 0.37, 3.7, 31]}, "conductivity_over_relaxation_time_by_axis_1e18_per_ohm_m_s": {"a": {"300 K": [0.028, 0.28, 2.6, 12], "600 K": [0.02, 0.2, 1.9, 11], "900 K": [0.015, 0.14, 1.4, 9.5]}, "b": {"300 K": [0.004, 0.04, 0.37, 3.6], "600 K": [0.0037, 0.037, 0.37, 3.7], "900 K": [0.0037, 0.037, 0.37, 3.8]}, "c": {"300 K": [0.1, 1.0, 11, 100], "600 K": [0.1, 1.0, 10, 92], "900 K": [0.093, 0.93, 9.2, 81]}}, "fermi_level_above_the_conduction_band_bottom_eV": {"300 K": [-0.1, -0.04, 0.03, 0.19], "600 K": [-0.27, -0.15, -0.02, 0.17], "900 K": [-0.46, -0.28, -0.09, 0.13]}, "conductivity_mass_in_electron_masses": {"300 K": [0.62, 0.62, 0.62, 0.71], "600 K": [0.66, 0.66, 0.67, 0.8], "900 K": [0.76, 0.76, 0.77, 0.9]}, "seebeck_mass_in_electron_masses": {"300 K": [1.7, 1.7, 1.7, 1.8], "600 K": [1.8, 1.8, 1.8, 1.9], "900 K": [1.8, 1.8, 1.8, 1.9]}, "highest_power_factor_over_relaxation_time_1e10_W_per_m_K2_s": {"300 K": 16, "600 K": 41, "900 K": 63}, "doping_at_that_power_factor_per_cm3": {"300 K": 2e+20, "600 K": 5e+20, "900 K": 7e+20}, "seebeck_coefficient_at_that_power_factor_microvolt_per_K": {"300 K": -122, "600 K": -150, "900 K": -162}, "gap_of_these_bands_eV": 2.39}, "structure": {"cell": {"a": 5.847, "b": 14.401, "c": 4.086}, "sites": [["Ga", "4g", 0.0168, 0.1875, 0], ["Te", "4g", 0.2417, 0.3455, 0], ["Cl", "4g", 0.2622, 0.0727, 0]], "relaxed_in": "r²SCAN+rVV10", "starting_structure": "a measured one from the Crystallography Open Database"}, "ground_state": {"method": "r²SCAN+rVV10", "program": "dft", "energy_above_hull_meV_per_atom": 0, "magnetic_order": "none"}, "notes_on_the_results": {"notes": ["The bands have a gap of 2.39 eV, against a gap of 2.56 eV without spin–orbit coupling.", "The sums count the calculated bands' states within 1.2 eV of the band edges, with BoltzTraP2's limit on the Fermi function's argument (fd._FD_XMAX) set to 60. For the second set, our script finds the mean squared velocity at each energy in bins of 0.005 meV, on up to eight randomly shifted k-meshes.", "BoltzTraP2 interpolated the bands from 959 k-points that symmetry leaves distinct, and misses further points near the edges by about 1 meV. The crystal's lattice planes lie up to 14.4 Å apart, so each k-point near a band edge was put on a line of 16 across the zone, at right angles to those planes. As a check, the sums were repeated with lines of half as many, and with a Fourier series that is smoother from one line to the next, each time with other random shifts. That changes the given tables of Seebeck coefficients and conductivities by 2% or less, with a coefficient's size taken as at least 86 μV/K and at most 500.", "The values without an axis are for grains of all orientations side by side. It can conduct under 5% as well along b as it does at best, so the coefficient there is of little use.", "The remaining notes are on the crystal's structure and ground state.", "Learned potentials relaxed some other structures of this formula and put them higher, and DFT didn't calculate them, so one may still be lower."]}, "run_times": {"this_property": ["r²SCAN single point, 2 runs (12 atoms): 10 s (24 k-points) and 18 s (112 k-points) on 4 vCPUs (AMD EPYC).", "r²SCAN single point with band energies (12 atoms, 24 k-points, bands at 58 k-points): 9 s on 16 vCPUs (AMD EPYC).", "r²SCAN single point with band energies, 2 runs (12 atoms, 24 k-points): 8 s (bands at 7 k-points) and 17 s (bands at 27 k-points) on 4 vCPUs (AMD EPYC).", "r²SCAN+SOC single point with band energies, 2 runs (12 atoms, 24 k-points): 3 s (bands at 32 k-points) and 4 s (bands at 143 k-points) on one H100 GPU.", "r²SCAN+SOC single point with band energies (12 atoms, 24 k-points, bands at 99 k-points): 38 s on 16 vCPUs (Intel Xeon 6975P-C).", "r²SCAN+SOC single point with band energies (12 atoms, 24 k-points, bands at 49 k-points): 45 s on 4 vCPUs (Intel Xeon 6975P-C).", "r²SCAN+SOC single point with band energies, 3 runs (12 atoms, 24 k-points): from 47 s (bands at 224 k-points) to 2.0 min (bands at 223 k-points) on 16 vCPUs (Intel Xeon), summing to 3.8 min.", "BoltzTraP2, band interpolation and Boltzmann transport, 3 runs (12 atoms, 13 bands): from 23 s to 30 s (both of those: 959 irreducible k-points) on 4 vCPUs (AMD EPYC), summing to 80 s.", "Together these used 85 vCPU-minutes and 7 s of an H100."]}}